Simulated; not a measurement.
{"formula": "BaMg(CO3)2", "space_group": "R-3", "property": "point defect", "of": {"defect": "O vacancy"}, "method": {"name": "r²SCAN supercell at one k-point, searched from several starting structures in PBEsol, corrected for its size, and set against HSE06's band edges", "program": "VASP 6.6.1, with our DFT code for the band edges and the permittivity, and pydefect 0.10.1 for the correction", "known_error": "Seven anion vacancies' levels were 0.6 eV from measured ones on average; formation energies were 0.5 eV off for Schottky and Frenkel pairs, nearly all in halides, and a like calculation of neutral oxygen vacancies was 0.8 eV off."}, "notes": ["Charges from +2 to −2 were calculated, in a supercell of 60 atoms whose images lie 9.5 Å apart. There, at one mean-value k-point, away from Γ, VASP relaxed nine defect structures with PBEsol, and then, with r²SCAN, the best at each charge that the defect held. A relaxation stops, often at its first step in the second functional, once it is predicted to gain under 4 meV more in the first or 8 meV in the second, and that gain is counted. One that runs out of steps may have up to 50 meV left. The size correction (after Kumagai and Oba) uses a static permittivity of 9.2 to 12.8 by axis.", "The remaining notes are on the crystal's structure and ground state.", "The gap in r²SCAN is typically 20 to 30% too narrow, by our tests."], "caution": "Some of these results are doubtful; see the notes after them.", "structure": {"cell": {"a": 5.031, "c": 16.669}, "sites": [["Ba", "3a", 0, 0, 0], ["Mg", "3b", 0, 0, 0.5], ["C", "6c", 0, 0, 0.2395], ["O", "18f", 0.0408, 0.4908, 0.9083]], "relaxed_in": "r²SCAN", "starting_structure": "a calculated one from the Alexandria database"}, "values": {"host_band_gap_eV": 6.25, "stable_charges": [2, 1, 0, -1], "transition_levels": [{"charges": "+2/+1", "above_valence_band_eV": 2.05, "below_conduction_band_eV": 4.2}, {"charges": "+1/0", "above_valence_band_eV": 2.53, "below_conduction_band_eV": 3.73}, {"charges": "0/-1", "above_valence_band_eV": 5.48, "below_conduction_band_eV": 0.77}], "formation_energy_with_fermi_level_at_valence_band_top_eV": {"+2": -2.32, "+1": -0.26, "0": 2.26, "-1": 7.75, "-2": 14.06}, "formation_energy_with_fermi_level_in_mid_gap_eV": 2.26, "growth_for_these_energies": {"favours_the_defect": "most", "chemical_potentials_from_elements_at_0_K_eV": {"O": -2.55}, "in_equilibrium_with": ["elemental C", "solid MgCO₃ from the Materials Project", "solid MgO from the Materials Project"]}, "opposite_growth": {"chemical_potentials_from_elements_at_0_K_eV": {"O": -1.1}, "in_equilibrium_with": ["O₂ gas at 1000 K and 1 bar"], "adds_to_formation_energy_eV": 1.45}, "unpaired_electrons": {"+2": 0, "+1": 1, "0": 0, "-1": 1}, "capture_of_a_carrier": {"charge_before": 1, "captures": "electron", "zero_phonon_line_eV": 3.73, "relaxation_energy_eV": 2.05, "mean_phonon_energy_meV": 102, "huang_rhys_factor": null, "classical_barrier_to_nonradiative_capture_eV": 0.35, "emission_peak_if_radiative_eV": 1.68, "emission_width_at_300_K_eV": 1.1}}, "ground_state": {"method": "r²SCAN", "program": "our DFT code", "energy_above_hull_meV_per_atom": 2, "magnetic_order": "none"}, "notes_on_the_results": {"notes": ["Aligned by the mean electrostatic potential, HSE06's valence-band top lies 0.90 eV below r²SCAN's, and its conduction-band bottom 0.45 eV above r²SCAN's, whose gap is 4.90 eV with the supercell's settings. Unless it is said below, a deep level stays put while those edges move, so its depth changes by that edge's shift.", "At a charge of +2, its nearest C (at first 1.28 Å away) moves about 0.2 Å outwards. At a charge of +1, with one unpaired electron and 93% of the atoms' spin on one C and two O, its nearest C (at first 1.28 Å away) moves about 0.1 Å inwards. At a charge of 0, its nearest C (at first 1.28 Å away) moves about 0.35 Å inwards. At a charge of −1, with one unpaired electron and 56% of the atoms' spin on one C, its nearest C (at first 1.28 Å away) moves about 0.3 Å inwards.", "These energies put the crystal 2 meV per atom above its competing phases of other formulas, which is within the functional's error, so it is taken as level with them, which narrows the chemical potentials' range or fixes them.", "At a charge of +1 the defect can capture an electron from the conduction-band bottom, which frees 3.73 eV. The atoms then move, by 4.5 amu^½ Å in mass-weighted distance, and give 2.05 eV to phonons, so the emission peaks at 1.68 eV. Of that relaxation, 0.58 eV is the correction for the cell's size, mostly for the ions' polarisation beyond it. The motion and its forces are only those within the cell. By the forces that set off that motion, the phonons' mean energy is 102 meV, and so the Huang–Rhys factor is 20. That makes the band 1.08 eV wide at half its height in the cold, and 1.10 eV at 300 K. The two states' parabolas cross 0.35 eV up, which is the classical barrier to capture without light. Any error in HSE06's gap passes into these energies. Stiff modes rule the phonons' mean energy, and far softer ones the atoms' motion, so that Huang–Rhys factor can't be trusted. The electron is taken from its band's edge, though by this method it first traps itself in this crystal, by 1.62 eV, which would lower the zero-phonon line by as much. In our tests in GaN, this method's emission peaks were 0.15 to 0.9 eV too low.", "O₂ is taken as no richer than at 1000 K and 1 bar, and all else is at 0 K. With the Fermi level less than 1.16 eV above the valence-band top its energy is below zero, so it would form until it had pushed the Fermi level back.", "By this method, the last electron at a charge of −1 is bound hardly more deeply, if at all, than one that traps itself in the perfect crystal, which gains 1.62 eV with its self-interaction avoided. So it may belong or pass to the host, and that charge may not be stable. HSE06 often makes so wide a gap too narrow, by a few tenths of an eV or, in the widest, by over 2 eV, so levels may lie further from one edge or both than is given, and one just inside the true gap may be missed. The edges' error also passes into the formation energies of charged states, and of those with a shallow or localised carrier.", "Another form of this crystal is 1 meV per atom lower, so this one may be unstable to a distortion that this supercell can't hold."]}, "run_times": {"this_property": ["Our DFT code, r²SCAN single point, 2 runs (10 atoms): 4 s (81 k-points) and 7 s (320 k-points) on 4 vCPUs (Intel Xeon).", "Our DFT code, HSE06 single point (10 atoms, 50 k-points): 8 s on 16 vCPUs (AMD EPYC).", "Our DFT code, r²SCAN single point with band energies (10 atoms, 196 k-points, bands at 4 k-points): 7 s on 4 vCPUs (Intel Xeon).", "Our DFT code, r²SCAN DFPT Γ-point phonons, permittivity and Born charges with their ground state (10 atoms, 81 k-points, further k-points of its own for the field's response): 10 s on 16 vCPUs (AMD EPYC).", "pydefect, finite-size charge corrections, 13 runs: 2 to 3 s each on 4 vCPUs, summing to 27 s.", "Its runs, timed or not, include those on the perfect crystal, and any on an element, but not those behind its hull of competing phases."]}}